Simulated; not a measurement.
{"formula": "YAu2Zn", "space_group": "R-3m", "property": "Mössbauer parameters", "of": {"nucleus": "197Au"}, "method": {"name": "r²SCAN", "program": "dft", "known_error": "Those of linear gold(I) were 11 to 38% too small, and those of square-planar gold(III) up to 1.9 mm/s off, most of all where the measured one is near zero."}, "notes": ["Spin–orbit coupling is left out, which can move the gradients at and beside Au. In our tests it moved some heavy elements' by next to nothing, and Bi's in Bi₂Se₃ by over half.", "The line was fitted to shifts from −1.47 to +2.45 mm/s, so one outside that range may be further off."], "structure": {"cell": {"a": 4.541, "c": 13.368}, "sites": [["Y", "3a", 0, 0, 0], ["Au", "6c", 0, 0, 0.2242], ["Zn", "3b", 0, 0, 0.5]], "relaxed_in": "r²SCAN", "starting_structure": "a calculated one from the Alexandria database"}, "values": {"sites": {"Au": {"isomer_shift_mm_per_s": null, "quadrupole_splitting_mm_per_s": 1.66, "Vzz_1e21_V_per_m2": 15.6, "asymmetry": 0, "Vzz_axis": "along c (towards a neighbouring Y)"}}}, "ground_state": {"method": "r²SCAN", "program": "dft", "energy_above_hull_meV_per_atom": 48, "magnetic_order": "none"}, "notes_on_the_results": {"notes": ["The parameters are for atoms at rest. Velocities are for the γ ray of 77.3 keV. The splitting has the sign of eQVzz, for the ground level's tabulated quadrupole moment Q of +547 mb (Stone, IAEA, INDC(NDS)-0833, 2021).", "At Au the isomer shift comes out as +5.15 mm/s.", "By Löwdin's projections in the DFT code, Au's d orbitals hold 9.67 electrons, and dxy + dx²−y² − (dxz + dyz)/2 − dz² is 0.00, with z along the axis of Vzz. These counts move charge from anions to cations, so they compare only between sites with like neighbours, and to about 0.03 electron. A positive imbalance makes Vzz more positive, but uneven p orbitals, which aren't counted, often outweigh it.", "The isomer shift is against a source in Pt, from the density at the nucleus by a straight line that is fitted to the measured shifts of 12 sites. It misses those by nearly a fifth of their range, so the shift isn't given as a value."]}, "run_times": {"this_property": ["r²SCAN single point with electric field gradients (4 atoms, 12,500 k-points): 87 s on 4 vCPUs (Intel Xeon).", "r²SCAN single point with electric field gradients on a coarser k-mesh as a check (4 atoms, 5,400 k-points): 30 s on 4 vCPUs (Intel Xeon).", "r²SCAN single point (4 atoms, 2,700 k-points): 18 s on 4 vCPUs (Intel Xeon).", "Together these used 9.0 vCPU-minutes."]}}